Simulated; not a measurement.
{"formula": "Sr2As", "space_group": "I4/mmm", "property": "surface energy and work function", "of": {"face": "(1 1 0)", "termination": "half a plane of Sr, with SrAs at 1.70 Å beneath it as cut"}, "method": {"name": "r²SCAN+rVV10 on a slab", "program": "dft", "known_error": "In our r²SCAN tests, work functions were 0.2 eV too low on average and up to 0.7 (37 faces of 16 crystals), and five elements' mean surface energies within 21% of measurement; compounds' are untested."}, "notes": ["Those differ slightly, which adds to the error of any difference between the runs, and can by itself fail a check.", "The surface stress is rough: in our test on one face of a metal, it went from 0.8 to 1.9 N/m with the mesh and the thickness.", "The cut leaves half of one plane on each side, and a face that ends in a whole plane can have very different values.", "The cut breaks 14.0 Sr–As (3.29 to 3.49 Å) bonds per nm², for the two new faces together.", "The slab is bare and stoichiometric. A learned potential (PET-OMat) chose its cut and starting positions, from which r²SCAN+rVV10 relaxed it. A reconstruction may have been missed, and no other thickness was tried."], "caution": "Some of these results are doubtful; see the notes after them.", "values": {"surface_energy_J_per_m2": 0.44, "work_function_eV": 2.15, "tensile_surface_stress_averaged_over_directions_N_per_m": 0.7, "outer_atoms_move_out_from_slab_middle_A": {"Sr": 0.04}}, "structure": {"cell": {"a": 4.798, "c": 16.828}, "sites": [["Sr", "4c", 0, 0.5, 0], ["Sr", "4e", 0, 0, 0.181], ["As", "4e", 0, 0, 0.3663]], "relaxed_in": "r²SCAN+rVV10", "starting_structure": "a calculated one from the Materials Project", "slab": {"atoms": 30, "thickness_A": 17.0, "surface_cell": {"a": 6.79, "b": 9.07, "gamma": 112.0}}}, "ground_state": {"method": "r²SCAN+rVV10", "program": "dft", "energy_above_hull_meV_per_atom": 87, "magnetic_order": "none"}, "notes_on_the_results": {"notes": ["Relaxing moves Sr atoms by up to 1.6 Å, so the values are of a face that has rearranged, and may no longer end as it was cut."]}, "run_times": {"this_property": ["The learned potential PET-OMat, first guess at the structure, which DFT may not use (6 atoms): 7 s on 4 vCPUs (Intel Xeon).", "The learned potential PET-OMat, screening and relaxations of candidate slabs, 3 runs (at most 112 atoms): from 29 s (1 face) to 5.7 min (12 faces) on 16 vCPUs (AMD EPYC), summing to 7.0 min.", "r²SCAN+rVV10 relaxation in a fixed cell (30 atoms, 36 k-points, cell with vacuum, 7 steps): 1.9 min on 16 vCPUs (AMD EPYC).", "r²SCAN+rVV10 single point (30 atoms, 64 k-points, cell with vacuum): 5 s on one H100 GPU.", "r²SCAN+rVV10 single point, 4 runs: from 27 s (6 atoms, 1,152 k-points) to 1.8 min (12 atoms, 720 k-points) on 4 vCPUs, summing to 3.8 min.", "r²SCAN+rVV10 relaxation in a fixed cell (18 atoms, 32 k-points, cell with vacuum, 13 steps): 14 min on 16 vCPUs (AMD EPYC).", "r²SCAN+rVV10 single point, 2 runs (cell with vacuum): 19 s (12 atoms, 144 k-points) and 2.1 min (18 atoms, 72 k-points) on 16 vCPUs (AMD EPYC).", "r²SCAN+rVV10 relaxation in a fixed cell, 3 runs (cell with vacuum): from 11 s (12 atoms, 64 k-points, 4 steps) to 93 s (24 atoms, 32 k-points, 7 steps) on 16 vCPUs (AMD EPYC), summing to 3.2 min.", "r²SCAN+rVV10 single point, 3 runs: from 41 s (12 atoms, 576 k-points) to 67 s (36 atoms, 48 k-points, cell with vacuum) on 16 vCPUs (AMD EPYC), summing to 2.8 min.", "Together these used 8.5 vCPU-hours and 5 s of an H100.", "These runs were for 5 cuts of its faces together."]}}